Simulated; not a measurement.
{"formula": "Ag3SBr", "space_group": "Cmcm", "property": "band gap under pressure", "method": {"name": "r²SCAN, from cells of slightly less and more volume with the shape and atoms relaxed, at 0 K", "program": "dft", "known_error": "In our tests of r²SCAN on nine mostly stiff crystals without moments, the gap's dE/d ln V was on average 1.0 eV from the measured one and its dE/dP 7 meV per GPa, though a soft crystal's error per GPa can be many times that."}, "notes": ["The remaining notes are on the crystal's structure and ground state.", "r²SCAN puts Cu's and Ag's filled d levels too high, so such a compound's gap is typically 0.6 to 1.1 eV too narrow, and can close."], "caution": "Some of these results are doubtful; see the notes after them.", "structure": {"cell": {"a": 9.629, "b": 9.574, "c": 9.78}, "sites": [["Ag", "8e", 0.1718, 0, 0], ["Ag", "8f", 0, 0.2945, -0.048], ["Ag", "8g", 0.2201, 0.2828, 0.25], ["S", "8d", 0.25, 0.25, 0], ["Br", "4c", 0, 0.4925, 0.25], ["Br", "4c", 0, 1.0099, 0.25]], "relaxed_in": "r²SCAN", "starting_structure": "a calculated one from the Materials Project"}, "values": {"gap_slope_with_pressure_meV_per_GPa": null, "gap_slope_with_log_volume_eV": null, "least_direct_gap_slope_with_log_volume_eV": -1.86, "hydrostatic_bulk_modulus_GPa": 49.6}, "ground_state": {"method": "r²SCAN", "program": "dft", "energy_above_hull_meV_per_atom": 33, "band_gap_eV": 0.75, "magnetic_order": "none"}, "notes_on_the_results": {"notes": ["With 2% less and more volume (steps of 0.02 in ln V), and the shape and atoms relaxed, the pressure changes by +1.02 and −0.97 GPa, which is a bulk modulus of 49.6 GPa. Each 1% of volume changes a by 0.52%, b by 0.41% and c by 0.07%.", "The r²SCAN gap changes by −70 meV when squeezed and by −26 meV when stretched. Those make no single slope, as the top of the valence bands moves to another k-point when stretched. The squeezed side alone gives a dE/d ln V of 3.52 eV and the stretched side −1.31, and neither counts as a result.", "The least direct gap changes by +39 meV when squeezed and by −36 meV when stretched, so its dE/d ln V is −1.86 eV and its dE/dP is 37.5 meV per GPa.", "Its elastic constants didn't settle whether the structure is mechanically stable, and these results are for it with its symmetry kept.", "The remaining notes are on the crystal's structure and ground state.", "The crystal's relaxation moved far from the starting structure.", "Another structure of this formula, one from the Materials Project in space group Fmm2, lies 17 meV per atom below the crystal."]}, "run_times": {"this_property": ["r²SCAN relaxation in a fixed cell, 8 runs (20 atoms, 108 k-points): from 24 s (3 steps) to 48 s (5 steps) on 16 vCPUs, summing to 4.9 min.", "r²SCAN single point with band energies, 3 runs (20 atoms, 72 k-points, bands at 26 k-points): 7 to 28 s each on 16 vCPUs, summing to 53 s.", "Together these used 93 vCPU-minutes."]}}